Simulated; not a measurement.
{"title": "Diffusion of Si through V₂AlC, by Al vacancies", "series": ["Guests in V₂AlC, on the Al site", "Si in conducting carbides, on a metal's site"], "method": "Plane-wave PAW DFT in our DFT code, in a neutral periodic cell of the ideal crystal, of fixed size, at 0 K, with no zero-point energy or spin–orbit coupling. The learned potential PET-OMat-S 1.0 proposed starting structures, and gives none of the values. r²SCAN relaxed them with quicker settings: a 2×2×2 k-mesh, a smearing of 0.2 eV, coarser grids, larger cores for a host's late metals, and plane waves that fade out around 390 eV. r²SCAN's energies are single points at those structures, on a 6×6×5 mesh (interpolated from a coarser one) with that cutoff at 390 eV and a search for lower electronic and magnetic states, and are extrapolated from a smearing of 0.1 eV to none. PBEsol, RPBE and optB86b-vdW gave single points on the coarse mesh, with spin only where r²SCAN has moments and with those structures stretched to each one's own lattice, and take r²SCAN's correction for the mesh. HSE06 did likewise at r²SCAN's lattice, for r²SCAN's lowest form and highest saddle alone, though a hybrid on so coarse a mesh is unreliable in a conductor.", "search": "The potential found 8 forms and tried 38 paths between them. r²SCAN then made 8 relaxations, screened the saddles that could matter by single points, and made 4 climbing-image elastic bands, from bent starts. No saddle's vibrations were calculated. The search allows one vacancy, within 5.7 Å of the guest, and at most one host atom on a wrong site, so it leaves out clusters of vacancies. This is diffusion through the perfect lattice, while in a real film grain boundaries are often much faster.", "definitions": "The migration barrier is the highest saddle of the lowest path found on which the guest can travel without end, over the defect's lowest form. The pair has to travel as a whole, so the vacancy must also get round the guest, or leave it and come back. A binding energy is positive where the two attract. The activation energies are the highest saddle over the lone guest on its site, with and without the cost of making the vacancy, and hold at low temperature while few guests are paired. But where a vacancy costs less than the binding energy, most guests on these sites are paired in equilibrium, so the one with equilibrium vacancies counts from the pair, and equals the migration barrier. Clusters aren't allowed for. A guest that prefers another sort of site has to pay that difference too. A removed host atom joins its own pure element (body-centred cubic V; face-centred cubic Al; diamond), so energies for different sites aren't for one equilibrium. A relaxation volume is by how much the defect would swell the crystal at a fixed shape (which the bulk modulus also assumes), and directions are on the conventional cell's three axes.", "known_errors": "Against measurements, the main method's activation energies with equilibrium vacancies, taken at a pure element's chemical potential or midway between the two and not at these records' narrower limits, were 51% off on average (2.25 eV, and at worst 101% too high, for Mo in MoSi₂) for 10 cases in TiC, ZrC, NbC, NiAl, MoSi₂, TiSi₂, CoSi₂ and TiN, and 9 were too high. That misses our mark for the values. The other functionals erred alike. The cell's size and the search's limits explain a part. The rest, which wasn't tested, is probably that real samples are off stoichiometry, and diffuse by clusters of defects or along boundaries. So diffusion in a real film may be many decades faster. The barrier wasn't checked apart from the other terms. In tests, a final mesh 1.6 times as dense moved 9 barriers by 0.01 eV on average (0.4% of their size, and 0.03 eV at most), and 21 vacancies' formation energies by 0.03 eV on average (1.4% of their size, and 0.13 eV at most). Cells of twice the size moved 14 barriers by 0.09 eV on average (3.0% of their size, and 0.39 eV at most), and 12 vacancies' formation energies by 0.07 eV on average (2.3% of their size, and 0.29 eV at most). VASP in our DFT code's place moved 7 barriers by 0.01 eV on average (0.3% of their size, and 0.02 eV at most), and 4 vacancies' formation energies by 0.01 eV on average (0.3% of their size, and 0.02 eV at most). The search can miss a lower path or form. Of 53 routes that a test searched again, twice as hard and with other potentials, 4 ended with a saddle or a resting form over 0.1 eV lower, and 2 with one that much higher, by up to 23% of the barrier. Binding energies are less sure in proportion. The denser mesh moved 7 of them by 0.03 eV on average (9% of their size, and 0.06 eV at most), and the larger cells moved 10 by 0.04 eV (10%, and 0.14 eV at most).", "host": {"name": "V₂AlC", "structure": "layered MAX phase", "space_group": "P6_3/mmc (194)", "r²SCAN lattice constants, Å": [2.886, 2.886, 13.119], "r²SCAN bulk modulus, GPa": 185, "supercell": "128 sites, at least 11.54 Å from their images", "formation energy, eV per atom": {"r²SCAN": -0.62, "PBEsol": -0.58, "RPBE": -0.56, "optB86b-vdW": -0.57}}, "values": {"migration barrier, eV": {"r²SCAN": 0.91, "PBEsol": 0.85, "RPBE": 0.8, "optB86b-vdW": 0.8, "HSE06": 0.84}, "vacancy's formation energy, eV": {"against pure Al": {"r²SCAN": 2.98, "PBEsol": 2.94, "RPBE": 2.66, "optB86b-vdW": 2.86}}, "activation energy with equilibrium vacancies, eV": {"against pure Al": {"r²SCAN": 3.66, "PBEsol": 3.61, "RPBE": 3.28, "optB86b-vdW": 3.48}}, "binding energy of the lowest pair, eV": {"r²SCAN": 0.23, "PBEsol": 0.19, "RPBE": 0.18, "optB86b-vdW": 0.18}, "activation energy at a fixed concentration of vacancies, eV": {"r²SCAN": 0.68, "PBEsol": 0.67, "RPBE": 0.62, "optB86b-vdW": 0.62}, "r²SCAN binding energy of a pair 5.0 Å apart, partly with the quicker settings, eV": 0.08, "the path's highest hop that moves the guest": {"in which": "the guest moves 2.7 Å", "its top over the lowest pair, eV": {"r²SCAN": 0.67, "PBEsol": 0.69, "RPBE": 0.62, "optB86b-vdW": 0.64}}, "directions": "That barrier is for travel within the (0 0 1) plane or any equivalent. No way in all three dimensions was established. A vacancy that goes further than 5.7 Å from the guest wasn't tried, and might open more directions at that barrier.", "agreement": "r²SCAN, PBEsol, RPBE and optB86b-vdW put the migration barrier from 0.80 to 0.91 eV, a spread of 12% of r²SCAN's value."}, "rates": {"about": "Each is log₁₀ of a rate in s⁻¹, as ν exp(−E/kT) with that functional's energy. ν is 4.5 THz, the frequency in a sine-shaped well of the limiting hop's r²SCAN height, length and mass. That leaves out the entropy and the number of equivalent hops, which can add two or more decades, and an error of 0.1 eV is 0.75 decades at 400 °C.", "one pair's passages over the highest saddle": {"100 °C": {"r²SCAN": 0.4, "PBEsol": 1.2, "RPBE": 1.9, "optB86b-vdW": 1.8}, "400 °C": {"r²SCAN": 5.9, "PBEsol": 6.3, "RPBE": 6.7, "optB86b-vdW": 6.6}, "800 °C": {"r²SCAN": 8.4, "PBEsol": 8.7, "RPBE": 8.9, "optB86b-vdW": 8.9}}}, "the lowest form, in r²SCAN": {"form": "The guest is on a site of Al, 0.09 Å from its centre. Empty site: Al (2.8 Å from the guest).", "guest's nearest atoms' distances, Å": {"V": [2.64, 2.64, 2.69, 2.69, 2.73, 2.73], "Al": [2.81, 2.82, 2.94, 2.95, 3.0]}, "guest's moment, μB": 0.0, "relaxation volume, Å³": -4.8, "atoms around the guest (x y z from it, Å)": "V 1.33 0.82 2.12; V 1.33 0.82 -2.12; V -0.09 -1.65 -2.12; V -0.09 -1.65 2.12; V -1.53 0.82 -2.11; V -1.53 0.82 2.11; Al 1.41 -2.43 0.00; Al 1.37 2.46 0.00; Al -1.54 -2.50 0.00; Al -1.53 2.52 0.00; Al -3.00 -0.02 0.00"}, "the highest saddle, in r²SCAN": {"on a hop in which": "an atom of Al moves 2.81 Å", "that atom's nearest atoms' distances, Å": {"Al": [2.48], "V": [2.5, 2.51, 2.9, 2.9, 2.9, 2.9], "Si": [2.65]}, "guest's nearest atoms' distances, Å": {"Al": [2.65, 2.86, 2.86, 3.01, 3.01], "V": [2.66, 2.67, 2.73, 2.73, 2.73, 2.73]}, "guest's moment, μB": 0.0, "relaxation volume, Å³": -2.9, "atoms around the guest (x y z from it, Å)": "Al 2.30 1.33 0.00; V 1.28 0.74 -2.21; V 1.28 0.74 2.22; V -0.11 -1.71 -2.12; V -1.54 0.76 -2.12; V -0.11 -1.71 2.12; V -1.54 0.76 2.12; Al 1.39 -2.50 0.00; Al -1.47 2.46 0.00; Al -1.57 -2.56 0.00; Al -3.01 -0.08 0.00"}, "path": {"about": "Energies here are r²SCAN's with the quicker settings, over form A, which is the lowest with the final ones. These hops can be repeated without end, and each round advances the guest by 2.5 Å along [1 2 0] on average.", "forms": {"A": {"energy, eV": 0.0, "form": "The guest is on a site of Al, 0.09 Å from its centre. Empty site: Al (2.8 Å from the guest)."}}, "hops": [{"from": "A", "to": "A", "in which": "an atom of Al moves 2.71 Å", "top, eV": 0.76}, {"from": "A", "to": "A", "in which": "the guest moves 2.7 Å", "top, eV": 0.66}, {"from": "A", "to": "A", "in which": "an atom of Al moves 2.81 Å", "top, eV": 0.91}]}, "run_times": ["r²SCAN relaxation of the perfect supercell, in our DFT code (128 atoms): 65 s on 16 vCPUs (AMD EPYC).", "r²SCAN single points at the full cutoff, on the fine mesh with a search for lower electronic states, and on the coarse mesh, in our DFT code, 8 runs (127 to 128 atoms): 809 to 3,586 s each on 16 vCPUs (AMD EPYC, Intel Xeon, Intel Xeon 6975P-C).", "single points in PBEsol, RPBE, optB86b-vdW, in our DFT code, 4 runs (127 to 128 atoms): 161 to 819 s each on 8 vCPUs (AMD EPYC, Intel Xeon).", "relaxations of a reference crystal or molecule in each functional, in our DFT code, 10 runs (1 to 8 atoms): 4 to 51 s each on 8 vCPUs (AMD EPYC, Intel Xeon).", "a search for forms and paths with the learned potential PET-OMat-S 1.0, which only proposes structures (127 atoms): 335 s on 8 vCPUs (AMD EPYC).", "a stretch of the search for the lowest path, which is many r²SCAN relaxations and elastic bands, in our DFT code, 2 runs (127 atoms): 715 to 2,730 s each on 16 vCPUs (Intel Xeon).", "single points in HSE06, in our DFT code (127 atoms): 50 s on one H100.", "a search for single sites' forms with the learned potential PET-OMat-S 1.0, which only proposes structures, 2 runs (127 to 128 atoms): 72 to 288 s each on 4 vCPUs (AMD EPYC, Intel Xeon).", "r²SCAN relaxations of one site, in our DFT code, 2 runs (127 to 128 atoms): 90 to 174 s each on 8 vCPUs (AMD EPYC)."]}